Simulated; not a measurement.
{"formula": "BaZn2In", "space_group": "R3m", "property": "Bader charges", "method": {"name": "r²SCAN, with Bader's analysis of the density", "program": "our DFT code", "known_error": "In our tests on over 100 crystals, our DFT code's and VASP's mean charges of an element differed by 0.01 e in the median, and by about 0.3 e at most, in perchlorates, where our DFT code's match a calculation with all the electrons."}, "notes": ["A Bader charge is not an oxidation state: in a salt it's usually smaller, and in an alloy it also counts how the atoms share the space.", "Our own script averages the atoms' charges, and gives any maximum of the density on a bond between two like atoms of a non-metal or metalloid to those atoms.", "Electrons between the atoms, as in an electride, count as an atom's unless the density has a maximum there."], "structure": {"cell": {"a": 4.469, "c": 18.954}, "sites": [["Ba", "3a", 0, 0, 0], ["Zn", "3a", 0, 0, 0.1984], ["Zn", "3a", 0, 0, 0.5319], ["In", "3a", 0, 0, 0.798]], "relaxed_in": "r²SCAN", "starting_structure": "a calculated one from the Alexandria database"}, "values": {"mean_charges_e": {"Ba": 1.18, "Zn": -0.38, "In": -0.42}, "mean_basin_volumes_Å3": {"Ba": 31.8, "Zn": 22.3, "In": 32.8}}, "ground_state": {"method": "r²SCAN", "program": "our DFT code", "energy_above_hull_meV_per_atom": 120, "magnetic_order": "none"}, "run_times": {"this_property": ["Our DFT code, r²SCAN single point with Bader charges (4 atoms, 2,048 k-points): 56 s on 4 vCPUs (Intel Xeon)."]}}